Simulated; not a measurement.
{"fragment": "SiHCl3", "formula": "SiHCl3", "covered_by": "Br*, 12 in the cell, or 7.9 a nm²", "face": "TaSi₂(10-12)", "about": "Part of a network of reactions for the thermal atomic layer deposition of TaSi2 on itself. The slab was cut from the crystal at rev-vdW-DF2's lattice (a = 4.800, c = 6.586 Å), and is 7.6 Å thick, with its lowest 52% of atoms held and Si outermost. In rev-vdW-DF2 it had the lowest surface energy of 24 endings of 6 low-index faces that aren't polar, each in its smallest cell, at chemical potentials midway between those of the film's equilibria with its two neighbouring solids. In rev-vdW-DF2's tests of this slab with Cl, CO and an adatom, a finer k-mesh than the energies' moved an energy of adsorption by up to 0.009 eV (0.6%), a wider cell (where the site was the same) by 0.01 eV (0.7%), and more held layers by 0.06 eV (3.8%), where the percentages are of those energies' mean size.", "method": "Plane-wave PAW DFT in our DFT code. rev-vdW-DF2 made the structures and vibrations, from starts that learned potentials proposed, and r²SCAN+rVV10, optB88-vdW and RPBE are single points on those structures. optB88-vdW is close kin to rev-vdW-DF2, so their agreement shows little. RPBE has no dispersion, so it binds large fragments too weakly, to the slab and to each other. A star marks what is adsorbed. Energies are electronic, with no zero-point energy unless they say so. PET-MAD ran with D3 dispersion. The slab is Ta27Si60, with its lowest 45 atoms held, in a cell of 1.53 nm² by 27.5 Å, with a dipole correction. Its k-mesh is 2×2 shifted for structures and 3×3 shifted for energies, which are extrapolated from a Gaussian smearing of 0.2 eV. Each energy had a search for lower electronic states. rev-vdW-DF2's also tested for a magnet, and the other methods have spin only where it found one. In a bond or a structure the slab's atoms are marked (s) and the layer's (l), and z is from the slab's highest atom under the layer alone. Atoms count as bonded within 1.22 times the sum of their covalent radii plus 0.1 Å, and hollows of different stacking aren't told apart. Wavenumbers are with the slab held still, so by the reduced mass the stretch of a bond to one of its atoms is too low, by up to about half where that atom is much the lighter. The layer is held still too, so the stretch of a heavy atom's bond to one of its light atoms can be several times too low. The layer's copies are spectators, and whatever the equation names is added to them. Every structure has that same count, which stay whole on the slab but are arranged anew, and its energy is taken against the layer alone, as its own search arranged it, which needn't be the lowest way. What is added can squeeze the spectators into the rest of a small cell, which can cost more than on a wide face at this coverage. Only a metal atom that is added, bare or in a complex, may bond to spectators, and not if one of its ligands is their like. Any other bond to one counts as another species, and so as another step. Whether such a layer would form, or last at a process's temperature, isn't tested here.", "the_layer_alone_in_rev-vdW-DF2": {"copies_by_their_bonds": {"Br to 1 Si and 1 Ta": 6, "Br to 1 Si": 5, "Br to 1 Ta": 1}, "it_rebuilds_the_face": "It moves atoms of the slab by up to about 1.4 Å."}, "known_errors": ["Against 9 binding energies of H, O and small molecules on Ru, Rh and Ir, derived from measurements, the mean absolute error was 0.33 eV (29% of the mean size) in rev-vdW-DF2, 0.49 (43%) in r²SCAN+rVV10, 0.33 (29%) in optB88-vdW and 0.29 (25%) in RPBE. In rev-vdW-DF2, all of them were too strong. RPBE's error is mostly that of NH₃ and two alkanes, which it binds too weakly or not at all. In rev-vdW-DF2, 7 differences between them of over 0.2 eV (0.61 on average) were 25% off, and 100% had the right sign. So rev-vdW-DF2 missed our pass mark (0.2 eV and 25%, with differences under 50% off and 85% right in sign). Trends between faces are barely tested. No measured case had a halogen, a precursor or a large ligand, or was on Mo or a compound.", "That check is of clean faces. Among spectators only two values were checked, water's binding among O on Ru and CO's barrier to burning among O on Rh (with 0.44 of a layer, against the measured 0.5), and the mean absolute error was 0.18 eV (20% of the mean size) in rev-vdW-DF2, 0.33 (37%) in r²SCAN+rVV10, 0.18 (21%) in optB88-vdW and 0.27 (30%) in RPBE. These are too few for a pass.", "A lower arrangement may exist. A fragment that is no step's reactant has seldom had such a start.", "Of 161 random states and tops on covered faces, a search twice as long from another seed found one lower by over 0.1 eV for 29 (18%), by 1.12 eV at most, and only a higher one for 25. It found one for 1 of the 2 that had none.", "In 14 random cases with no spin in the narrower cells, VASP's r²SCAN+rVV10 gave the saddles' heights over their two ends within 0.008 eV of this program's on average (1.0% of their mean size), and 0.04 eV at worst."], "search": "The learned potential PET-MAD relaxed 112 starts, and then 64 changes to the lowest. The starts brought the free molecule down onto the layer or into a hole in it, or took its poses from the clean face, so a lower form may lie behind a barrier. One more had DFT's state on the clean face, held while the spectators settled. Some were set aside, as one of the slab's atoms left its site (4 starts). Another learned potential relaxed the lowest again. DFT relaxed 6 of the proposed structures.", "reaction": "SiHCl3(g) → SiHCl3*", "its_energy_eV": {"covered": {"rev-vdW-DF2": -0.34, "r²SCAN+rVV10": -0.37, "optB88-vdW": -0.47, "RPBE": 0.18, "range": "0.65 eV, 191% of their mean size (0.13 eV without RPBE)", "signs": "differ, but only by RPBE's"}, "clean": {"rev-vdW-DF2": -0.4, "r²SCAN+rVV10": -0.41, "optB88-vdW": -0.51, "RPBE": 0.22}}, "rise_from_the_clean_face_eV": {"rev-vdW-DF2": 0.06, "r²SCAN+rVV10": 0.04, "optB88-vdW": 0.04, "RPBE": -0.04, "range": "0.10 eV, of values near zero (0.02 eV without RPBE)", "signs": "differ, but only by RPBE's"}, "in_rev-vdW-DF2": {"bonded": "it lies clear of the slab", "bonded_on_the_clean_face": "no bond to the slab", "bonds_to_the_slab_Å": "none, and the nearest contact is 4.79 Å", "own_bonds_Å": {"Cl1–Si2": 2.04, "Si2–H3": 1.48, "Si2–Cl4": 2.05, "Si2–Cl5": 2.04}, "bader_charge_e": -0.0, "bader_charges_e": {"Cl1": -0.73, "Si2": 2.81, "H3": -0.61, "Cl4": -0.73, "Cl5": -0.73}, "work_function_eV": {"the_layer_alone": 5.26, "with_it": 5.04}, "wavenumbers_cm-1": "9 18 19 38 39 44 164 166 239 469 562 567 765 770 2238", "to_the_nearest_spectators_Å": ["Cl5–Br(l) 3.72", "Cl1–Br(l) 3.83", "Cl4–Br(l) 3.86"], "structure_Å": "Cl1 0.00 0.00 4.39; Si2 1.84 -0.27 5.24; H3 1.78 0.07 6.68; Cl4 3.20 0.95 4.31; Cl5 2.42 -2.21 5.02; Br(l) 2.25 -1.24 1.43; Br(l) 0.91 1.87 1.18; Br(l) 5.24 2.52 1.44"}, "doubts": ["Some of these results are doubtful; see the notes after them."], "notes_on_the_results": {"doubts": ["SiHCl3*, with the layer, moves an atom of the slab by about 1.36 Å, so it doesn't simply lie on the face as that was cut.", "In rev-vdW-DF2 3 of 5 starts of SiHCl3* on the clean face didn't stay as they were. The lowest of those became SiCl3* + H*, 0.55 eV below the given state, which may be short-lived."]}, "run_times": ["a search for a fragment's layers with the learned potential PET-MAD (109 atoms): 3,110 s on 16 vCPUs (AMD EPYC).", "anneals by molecular dynamics, and relaxations with a learned potential, and not DFT (99 atoms): 97 s on one shared H100.", "relaxations with a learned potential, and not DFT, 2 runs (99 to 104 atoms): 2 s each on one shared H100.", "rev-vdW-DF2 relaxation of a slab in our DFT code, 10 runs (99 to 104 atoms): 123 to 730 s each on 16 vCPUs (AMD EPYC, Intel Xeon).", "rev-vdW-DF2 single point on a slab in our DFT code, with a search for lower electronic states, 4 runs (99 to 104 atoms): 35 to 465 s each on 16 vCPUs (AMD EPYC).", "a search for a fragment's poses with the learned potential PET-MAD (92 atoms): 491 s on 16 vCPUs (AMD EPYC).", "a search for a fragment's poses among spectators with the learned potential PET-MAD (104 atoms): 653 s on 16 vCPUs (AMD EPYC).", "a search for spectators' places around a held fragment with the learned potential PET-MAD (104 atoms): 272 s on 16 vCPUs (Intel Xeon).", "r²SCAN+rVV10 single point on a slab in our DFT code, with a search for lower electronic states, 2 runs (99 to 104 atoms): 434 to 790 s each on 16 vCPUs (Intel Xeon).", "optB88-vdW single point on a slab in our DFT code, with a search for lower electronic states, 2 runs (99 to 104 atoms): 145 to 215 s each on 16 vCPUs (Intel Xeon).", "RPBE single point on a slab in our DFT code, with a search for lower electronic states, 2 runs (99 to 104 atoms): 66 to 161 s each on 16 vCPUs (AMD EPYC, Intel Xeon).", "rev-vdW-DF2 force constants of an adsorbate by finite differences in our DFT code (104 atoms): 1,672 s on 16 vCPUs (Intel Xeon)."]}